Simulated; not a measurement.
{"formula": "MgCrV(PO4)2F2", "space_group": "P1", "property": "magnetic ground state among collinear orders", "method": {"name": "r²SCAN+U (U = 1 eV on Cr and 1 eV on V)", "program": "dft", "known_error": "On oxides and halides with a U in our tests, it told rightly whether a magnet has a net moment or is an antiferromagnet in 158 of 184, missed measured ordered moments by 0.3 μB on average, and gave an order to 10 of 11 that really have none. Its competing phases and elements may have used any of our builds. Put on one zero, their energies agreed within 0.13 meV per atom in nine of ten, but about one magnetic run in fifty ended in another state."}, "notes": ["The moments are spins alone, and a site's is that within a sphere whose radius is about 0.4 of its atom's shortest bond.", "A label such as F2 counts that element's sites, in the structure's order.", "In our tests on oxides, the gap in r²SCAN with a U missed measured ones by 0.5 eV on average, and was about as often too wide as too narrow."], "caution": "Some of these results are doubtful; see the notes after them.", "values": {"magnetic_order": "ferromagnetic", "kind_of_order_is_decided_in_this_method": false, "net_moment_μB_per_formula_unit": 5.0, "magnetisation_T": 0.34, "site_moments_μB": {"Cr": 2.38, "V": 1.49, "F2": 0.04}, "list_of_orders": [{"order": "spins opposed in none of the Cr–V pairs at 3.50 Å, none at 3.73 Å, none of the Cr–Cr pairs at 5.17 Å and all at 5.33 Å", "energy_meV_per_magnetic_atom": -0.1}, {"order": "spins opposed in none of the Cr–V pairs at 3.50 Å, all at 3.73 Å, all of the Cr–Cr pairs at 5.17 Å and all at 5.33 Å", "energy_meV_per_magnetic_atom": 0.0}, {"order": "parallel spins", "energy_meV_per_magnetic_atom": 0}, {"order": "spins opposed in all of the Cr–V pairs at 3.50 Å, none at 3.73 Å, none of the Cr–Cr pairs at 5.17 Å and all at 5.33 Å", "energy_meV_per_magnetic_atom": 1.1}, {"order": "Cr opposed to V (spins opposed in all of the Cr–V pairs at 3.50 Å, all at 3.73 Å, none of the Cr–Cr pairs at 5.17 Å and none at 5.33 Å)", "energy_meV_per_magnetic_atom": 2.6}]}, "structure": {"cell": {"a": 5.166, "b": 5.325, "c": 7.233, "alpha": 107.34, "beta": 108.83, "gamma": 97.82}, "sites": [["Mg", "1a", 0, 0, 0], ["Cr", "1a", 0.2669, 0.6081, 0.6738], ["V", "1a", 0.2713, 0.6195, 0.1935], ["P", "1a", 0.5801, 0.2586, 0.9411], ["P", "1a", 0.9351, 0.9739, 0.422], ["O", "1a", 0.0242, 0.8369, 0.5816], ["O", "1a", 0.1062, 0.9259, 0.2744], ["O", "1a", 0.3585, 0.2667, 0.0442], ["O", "1a", 0.5359, 0.4222, 0.8007], ["O", "1a", 0.5786, 0.9569, 0.8346], ["O", "1a", 0.6272, 0.8459, 0.2657], ["O", "1a", 0.8893, 0.3612, 0.1059], ["O", "1a", 0.9704, 0.2751, 0.5273], ["F", "1a", 0.141, 0.6836, 0.9134], ["F", "1a", 0.3952, 0.548, 0.4525]], "relaxed_in": "r²SCAN+U (U = 1 eV on Cr and 1 eV on V)", "starting_structure": "a calculated one from the Materials Project"}, "ground_state": {"method": "r²SCAN+U", "program": "dft", "energy_above_hull_meV_per_atom": 42}, "notes_on_the_results": {"notes": ["By their coarse meshes of k-points, the list's energies can be several meV off.", "The magnetic order is undecided, since the lowest states are too close to rank with confidence. One of them has opposed spins and no net moment, and the values are for another.", "No state is clearly lower than this one, of those found from 18 collinear starts. The list's distances and energies, per Cr or V atom, are from rougher runs with fewer k-points, on the structure relaxed from parallel spins. With the full k-points, and relaxed only where that promised a gain, the best other state lies 0.1 meV per Cr or V atom lower. That is so slight that parallel spins are shown by convention. The gap depends on the order: in r²SCAN+U and on the same k-points, another state, with opposed spins and no net moment, has a gap that is 0.06 eV wider. In the rougher runs, an opposed order at +1.7 meV per Cr or V atom has a gap in r²SCAN+U that is 0.22 eV wider than parallel spins'. The list leaves out further states, from +0.2 up.", "The electrons with a U may settle in several states, and this is the lowest that a search found in this cell."]}}